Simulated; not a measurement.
{"formula": "Sc6Ru5Au", "space_group": "Immm", "property": "relaxed structure and formation energy", "method": {"name": "r²SCAN", "program": "dft", "known_error": "On alloys and other crystals with few anions or none in our tests, it missed measured formation enthalpies by 0.05 eV per atom and volumes by 1.5% on average. Its competing phases and elements may have used any of our builds. Put on one zero, their energies agreed within 0.13 meV per atom in nine of ten, but about one magnetic run in fifty ended in another state."}, "notes": ["A learned potential took the relaxation's first steps, and DFT finished it. No distortion of lower symmetry was looked for, except any that an order of spins or orbitals brings, so the crystal may be unstable against one.", "The values with spin–orbit coupling rest on a further run, with no atom moved. All the others leave it out.", "The hull is built from a list of measured and predicted phases of these elements, in the same method. Most of those were relaxed by a learned potential and then loosely by DFT, which in a few left the potential's cell as it was.", "In our tests the cohesive energies of 22 transition metals missed by 0.4 eV per atom on average, and a compound carries its elements' errors in proportion.", "The states at the Fermi level are averaged over about 0.1 eV.", "A label such as Sc1 counts that element's sites, in the structure's order.", "The formation energy is relative to hcp Sc (ferromagnetic in r²SCAN, unlike the real metal; the moments lower that metal by about 40 meV per Sc atom), hcp Ru and fcc Au.", "Our list of phases has no other structure of this formula, so none was compared."], "values": {"formation_energy_eV_per_atom": -0.666, "energy_above_hull_meV_per_atom": 0, "cohesive_energy_eV_per_atom": 5.59, "band_gap_eV": 0.0, "states_at_fermi_level_per_eV_per_atom": 0.55, "unenhanced_sommerfeld_coefficient_mJ_per_K2_per_mol_of_atoms": 1.29, "density_g_per_cm3": 8.07, "volume_Å3_per_atom": 16.67, "magnetic_order": "none", "formation_energy_with_spin_orbit_eV_per_atom": -0.671, "band_gap_with_spin_orbit_eV": 0.0, "states_at_fermi_level_with_spin_orbit_per_eV_per_atom": 0.54, "dimensions_of_bonding": 3, "is_polar": false, "nearest_neighbours_Å": {"Sc–Ru": 2.73, "Sc–Au": 2.84}, "neighbours": {"Sc1": "6 Ru (4 at 2.74 and 2 at 2.81 Å), 2 Au at 2.84 Å and 6 Sc (1 at 3.06, 4 at 3.26 and 1 at 3.39 Å)", "Sc2": "7 Ru at 2.73 to 2.82 Å, 1 Au at 2.86 Å and 6 Sc at 3.13 to 3.31 Å", "Ru1": "8 Sc (4 at 2.74 and 4 at 2.81 Å), 4 Ru at 3.22 Å and 2 Au at 3.23 Å", "Ru2": "8 Sc (2 at 2.74, 2 at 2.75 and 4 at 2.77 Å) and 6 Ru (2 at 3.22 and 4 at 3.23 Å)", "Ru3": "8 Sc (2 at 2.73, 2 at 2.81 and 4 at 2.82 Å), 2 Au at 3.19 Å and 4 Ru at 3.23 Å", "Au": "8 Sc (4 at 2.84 and 4 at 2.86 Å) and 6 Ru (4 at 3.19 and 2 at 3.23 Å)"}, "lowest_mixture_of_other_formulas": [{"formula": "Sc5Ru4Au", "space_group": "P4/mmm", "share_of_atoms": 0.833, "formation_energy_eV_per_atom": -0.677, "structure_is_from": "OQMD"}, {"formula": "ScRu", "space_group": "Pm-3m", "share_of_atoms": 0.167, "formation_energy_eV_per_atom": -0.559, "structure_is_from": "the Materials Project"}], "energy_above_that_mixture_meV_per_atom": -9}, "structure": {"cell": {"a": 4.556, "b": 6.456, "c": 13.604}, "sites": [["Sc", "4g", 0, 0.2372, 0], ["Sc", "8l", 0, 0.2566, 0.3287], ["Ru", "2b", 0, 0.5, 0.5], ["Ru", "4i", 0, 0, 0.167], ["Ru", "4j", 0.5, 0, 0.3356], ["Au", "2c", 0.5, 0.5, 0]], "relaxed_in": "r²SCAN", "before_relaxation": {"source": "a calculated one from the Alexandria database", "space_group": "Immm", "cell": {"a": 4.57, "b": 6.515, "c": 13.665}, "sites": [["Sc", "4g", 0, 0.2364, 0], ["Sc", "8l", 0, 0.2568, 0.3284], ["Ru", "2b", 0, 0.5, 0.5], ["Ru", "4i", 0, 0, 0.1671], ["Ru", "4j", 0.5, 0, 0.336], ["Au", "2c", 0.5, 0.5, 0]]}}, "notes_on_the_results": {"notes": ["The relaxed crystal is itself among the listed phases, one from Alexandria.", "No lower state came from starting with parallel spins. The first, coarse run had moments, which died in the relaxation."]}, "run_times": {"relaxation_and_ground_state": ["The learned potential PET-MAD, first guess at the structure, which DFT may not use (12 atoms): 18 s on 4 vCPUs (Intel Xeon).", "r²SCAN single point, 4 runs (12 atoms): from 10 s (160 k-points, light settings) to 19 s (160 k-points, spin-polarised, light settings) on 4 vCPUs (AMD EPYC), summing to 61 s.", "r²SCAN single point (12 atoms, 480 k-points): 10 s on 16 vCPUs (AMD EPYC).", "r²SCAN relaxation, 3 runs (12 atoms): from 18 s (480 k-points, 4 steps) to 23 s (192 k-points, spin-polarised, 5 steps) on 16 vCPUs (AMD EPYC), summing to 62 s.", "r²SCAN single point with band energies (12 atoms, 240 k-points, bands at 193 k-points): 21 s on 16 vCPUs (AMD EPYC).", "r²SCAN single point with density of states (12 atoms, 135 k-points, 1,080-point k-mesh for the density of states): 15 s on 16 vCPUs (AMD EPYC).", "r²SCAN+SOC single point with density of states (12 atoms, 135 k-points, 1,080-point k-mesh for the density of states): 43 s on 16 vCPUs (AMD EPYC).", "Together these used 46 vCPU-minutes."]}}